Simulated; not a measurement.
{"formula": "HgCdTe2", "space_group": "I-42d", "property": "refractive index and optical absorption", "method": {"name": "r²SCAN+rVV10 by independent particles, moved to HSE06's gap, without excitons, local fields, phonons or spin–orbit coupling", "program": "dft", "known_error": "In our tests on 54 crystals with direct gaps over 1.2 eV, it missed the refractive index measured below the gap by 3% on average, while Abbe numbers were about a quarter too high, and absorption near the edge was often only half the measured."}, "notes": ["The remaining notes are on the crystal's structure and ground state.", "The ground state's two gaps alone don't show whether spin–orbit coupling has inverted the bands.", "With spin–orbit coupling a gap in r²SCAN+rVV10 is usually too narrow, unless the bands are inverted, so it needn't be nearer the real one than the gap without."], "caution": "Some of these results are doubtful; see the notes after them.", "structure": {"cell": {"a": 6.517, "c": 13.057}, "sites": [["Hg", "4a", 0, 0, 0], ["Cd", "4b", 0, 0, 0.5], ["Te", "8d", 0.251, 0.25, 0.125]], "relaxed_in": "r²SCAN+rVV10", "starting_structure": "a calculated one from the Open Quantum Materials Database"}, "values": {"refractive_index_at_long_wavelengths": 3.08, "electronic_permittivity": 9.48, "refractive_index_at_589_nm": 3.4, "refractive_index_at_589_nm_by_polarisation": {"across c": 3.4, "along c": 3.39}, "birefringence_at_long_wavelengths": 0.0, "birefringence_at_589_nm": 0.01, "abbe_number": null, "onset_of_direct_absorption_at_1_per_μm_eV": 0.79, "onset_above_band_gap_eV": 0.04, "onset_of_direct_absorption_at_10_per_μm_eV": 2.08, "direct_absorption_at_589_nm_per_μm": 10, "efficiency_of_an_ideal_solar_cell_0.5_μm_thick_by_direct_absorption_percent": 23.8}, "ground_state": {"method": "r²SCAN+rVV10", "program": "dft", "energy_above_hull_meV_per_atom": 5, "magnetic_order": "none"}, "notes_on_the_results": {"notes": ["Every transition is moved up by 0.41 eV, which makes the least direct gap 0.75 eV, as in HSE06. That is also its band gap.", "The transition across r²SCAN+rVV10's least direct gap, at Γ, is allowed: its Kane energy 2|p|²/m is 11.43 eV, as a mean over polarisations. That is summed over the 3 transitions within about 0.03 eV of the lowest.", "Up to 8 eV, the mean ε₂, smoothed, has peaks of 11 at 2.8 eV, 12 at 5.2 eV and 9.4 at 6.5 eV.", "Light of 589 nm lies above the direct gap, so the index there is the real part of a complex one, which we haven't tested and which can change fast with the wavelength. The mean index rises by 0.4704 from 656 to 486 nm, for an Abbe number of 5.1, which doesn't count, since the crystal absorbs at or near those wavelengths.", "Sunlight (AM1.5G) offers 57.4 mA/cm² above the band gap of 0.75 eV, of which a film 500 nm thick on a mirror, with no reflection at its front, absorbs 54.6. With only the radiative loss of a perfect absorber with that gap, a film's efficiency would be 23.8%. That is as uncertain as the absorption near the edge.", "The shift exceeds the gap that it corrects, so the strength of the absorption near the edge is uncertain.", "Spin–orbit coupling, which is left out, narrows the least direct gap by 0.30 eV, and may move the onsets by as much. A solar cell's efficiency could be far from this one.", "The onsets share the error of HSE06's gap. In our tests on 27 semiconductors to which it gave under 1 eV, HSE06 missed the measured gap by 0.2 eV on average.", "The remaining notes are on the crystal's structure and ground state.", "In r²SCAN+rVV10, a gap as narrow as this crystal's is often half the real one, or less."]}, "run_times": {"this_property": ["HSE06 single point (8 atoms, 75 k-points): 19 s on 16 vCPUs (AMD EPYC).", "r²SCAN+rVV10 single point with independent-particle optics, 2 runs (8 atoms, 147 k-points): 39 s (1 k-point for the optics, 12 empty bands) and 6.8 min (48 empty bands) on 4 vCPUs (AMD EPYC).", "Together these used 35 vCPU-minutes."]}}